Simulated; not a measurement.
{"series": "Permittivity and gap: perovskite ATaO₃, as a (110) film at +2% biaxial strain", "what_changes": "A", "about": "These values are gathered from the members' own records, and the series may have further members that aren't given here. A pair of members is compared in the methods that have both. The methods disagree on it if two put it in opposite orders, each by more than any stated margin, and it's otherwise too close to tell if one is within that margin. Signs are counted likewise. A percentage is null where the mean size is within the margin. Agreement between methods doesn't show that they're right.", "quantities": [{"methods_and_checks": ["DFT in VASP at 0 K, in small ordered cells, from structures that the learned potential PET-MAD proposed. Each functional has its own relaxations. A ferroelectric cell's permittivity is that of one frozen domain. So a dopant or strain that makes it more polar can lower it here, and yet raise it at room temperature, by bringing the Curie point nearer. No such permittivity has a check against measurements. Of the checks against measurements that bear on such cells, r²SCAN+rVV10 passed 2 and missed 3, as the members' records say. "]}, {"methods_and_checks": ["DFT in VASP at 0 K, in small ordered cells, from structures that the learned potential PET-MAD proposed. Each functional has its own relaxations. A ferroelectric cell's permittivity is that of one frozen domain. So a dopant or strain that makes it more polar can lower it here, and yet raise it at room temperature, by bringing the Curie point nearer. No such permittivity has a check against measurements. Of the checks against measurements that bear on such cells, r²SCAN+rVV10 passed 2 and missed 3, as the members' records say. "]}, {"quantity": "the permittivity between fields of ±1 MV/cm normal to the film", "methods_and_checks": ["DFT in VASP at 0 K, in small ordered cells, from structures that the learned potential PET-MAD proposed. Each functional has its own relaxations. Of the checks against measurements that bear on such cells, r²SCAN+rVV10 passed none and missed 1, as the members' records say."]}, {"quantity": "the gap, in eV", "methods_and_checks": ["DFT in VASP at 0 K, in small ordered cells, from structures that the learned potential PET-MAD proposed. Each functional has its own relaxations, but for the hybrids and any G₀W₀, which are on the r²SCAN+rVV10 structures. Of the checks against measurements that bear on such cells, HSE06 passed 1 and missed none, as the members' records say."], "agreement": {"margin": 0.02, "all methods": {"on_each_pair's_order": {"agree": 1, "disagree": 0}}, "PBEsol against r²SCAN+rVV10": {"on_each_pair's_order": {"agree": 1, "disagree": 0}, "mean_difference": -0.515, "mean_absolute_difference_as_percent_of_the_mean_size": 18.0}, "LDA against r²SCAN+rVV10": {"on_each_pair's_order": {"agree": 1, "disagree": 0}, "mean_difference": -0.54, "mean_absolute_difference_as_percent_of_the_mean_size": 18.8}, "HSE06 against r²SCAN+rVV10": {"on_each_pair's_order": {"agree": 1, "disagree": 0}, "mean_difference": 0.975, "mean_absolute_difference_as_percent_of_the_mean_size": 34.0}, "dielectric-dependent hybrid against r²SCAN+rVV10": {"on_each_pair's_order": {"agree": 1, "disagree": 0}, "mean_difference": 1.21, "mean_absolute_difference_as_percent_of_the_mean_size": 42.2}}}]}